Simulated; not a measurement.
{"formula": "SrCoGa6", "space_group": "P4/mmm", "property": "relaxed structure and formation energy", "method": {"name": "r²SCAN", "program": "dft", "known_error": "On alloys and other crystals with few anions or none in our tests, it missed measured formation enthalpies by 0.05 eV per atom and volumes by 1.5% on average. Its competing phases and elements may have used any of our builds. Put on one zero, their energies agreed within 0.13 meV per atom in nine of ten, but about one magnetic run in fifty ended in another state."}, "notes": ["A learned potential took the relaxation's first steps, and DFT finished it. No distortion of lower symmetry was looked for, except any that an order of spins or orbitals brings, so the crystal may be unstable against one.", "The hull is built from a list of measured and predicted phases of these elements, in the same method. Most of those were relaxed by a learned potential and then loosely by DFT, which in a few left the potential's cell as it was.", "In our tests the cohesive energies of 22 transition metals missed by 0.4 eV per atom on average, and a compound carries its elements' errors in proportion.", "The states at the Fermi level are averaged over about 0.1 eV.", "A label such as Ga1 counts that element's sites, in the structure's order.", "Our list of phases has no other structure of this formula, so none was compared.", "r²SCAN puts the magnetic metals Cr, Fe and Co too low in energy beside many of their compounds, so one that has been made can seem unstable, most of all where that element is among its competing phases. In our tests, the formation energies of CoSb, Co₂P, Zr₂Co, HfCo₂, FeGe, FeSi and Cr₃Si lay about 0.1 to 0.2 eV per atom above measured ones, but those of Pt's alloys with Cr or Fe (CrPt₃, FePt, FePt₃ and Fe₃Pt) lay about as far below."], "structure": {"cell": {"a": 4.215, "c": 8.201}, "sites": [["Sr", "1a", 0, 0, 0], ["Co", "1b", 0, 0, 0.5], ["Ga", "2h", 0.5, 0.5, 0.1514], ["Ga", "4i", 0, 0.5, 0.3422]], "relaxed_in": "r²SCAN", "before_relaxation": {"source": "a calculated one from the Alexandria database", "space_group": "P4/mmm", "cell": {"a": 4.272, "c": 8.259}, "sites": [["Sr", "1a", 0, 0, 0], ["Co", "1b", 0, 0, 0.5], ["Ga", "2h", 0.5, 0.5, 0.1511], ["Ga", "4i", 0, 0.5, 0.3414]]}}, "values": {"formation_energy_eV_per_atom": -0.316, "energy_above_hull_meV_per_atom": 60, "cohesive_energy_eV_per_atom": 3.26, "band_gap_eV": 0.0, "states_at_fermi_level_per_eV_per_atom": 0.39, "unenhanced_sommerfeld_coefficient_mJ_per_K2_per_mol_of_atoms": 0.91, "density_g_per_cm3": 6.44, "volume_Å3_per_atom": 18.21, "magnetic_order": "none", "dimensions_of_bonding": 3, "is_polar": false, "nearest_neighbours_Å": {"Co–Ga": 2.47, "Ga–Ga": 2.48, "Sr–Ga": 3.23}, "neighbours": {"Sr": "16 Ga (8 at 3.23 and 8 at 3.51 Å)", "Co": "8 Ga at 2.47 Å [cube]", "Ga1": "5 Ga (1 at 2.48 and 4 at 2.62 Å) and 4 Sr at 3.23 Å", "Ga2": "2 Co at 2.47 Å, 7 Ga (1 at 2.59, 2 at 2.62 and 4 at 2.98 Å) and 2 Sr at 3.51 Å"}, "lowest_mixture_of_other_formulas": [{"formula": "SrGa4", "space_group": "I4/mmm", "share_of_atoms": 0.625, "formation_energy_eV_per_atom": -0.479, "structure_is_from": "the Materials Project"}, {"formula": "CoGa2", "space_group": "P4/mmm", "share_of_atoms": 0.375, "formation_energy_eV_per_atom": -0.204, "structure_is_by_analogy": true}], "energy_above_that_mixture_meV_per_atom": 60}, "notes_on_the_results": {"notes": ["The formation energy is relative to fcc Sr (ferromagnetic in r²SCAN, unlike the real metal; the moments lower that metal by about 8 meV per Sr atom), ferromagnetic fcc Co (lower in r²SCAN than its usual form) and α-Ga.", "No lower state came from starting with parallel or opposed spins."]}, "run_times": {"relaxation_and_ground_state": ["The learned potential PET-OMat, first guess at the structure, which DFT may not use (8 atoms): 8 s on 4 vCPUs (AMD EPYC).", "r²SCAN single point, 10 runs: from 7 s (8 atoms, 216 k-points, light settings) to 31 s (16 atoms, 147 k-points, spin-polarised, light settings) on 4 vCPUs (AMD EPYC), summing to 2.8 min.", "r²SCAN single point (16 atoms, 144 k-points, spin-polarised, light settings): 18 s on 16 vCPUs (AMD EPYC).", "r²SCAN relaxation (8 atoms, 294 k-points, 5 steps): 20 s on 4 vCPUs (AMD EPYC).", "r²SCAN relaxation (8 atoms, 576 k-points, 4 steps): 11 s on 16 vCPUs (AMD EPYC).", "r²SCAN single point with band energies (8 atoms, 294 k-points, bands at 160 k-points): 11 s on 4 vCPUs (AMD EPYC).", "Together these used 21 vCPU-minutes."]}}